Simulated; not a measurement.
{"molecule": "RuH2(CO)", "what": "How carbonyldihydridoruthenium ionises, takes up an electron and breaks into ions, in the gas", "formula": "CH2ORu", "ligands": {"CO": "carbonyl"}, "about": "Each species is calculated as one molecule in vacuum, in its lowest form found. Molecules are chosen to fill series, and some have never been made.", "series": ["The ions of MH2(CO), in the gas", "The ions of Ru(CO)X2, in the gas", "The ions of RuHₙ(CO), in the gas", "The ions of RuH2(CO)ₙ, in the gas", "Ions by the loss of H from MH2(CO), in the gas", "Ions by the loss of X from Ru(CO)X2, in the gas", "Ions by the loss of H from RuH2(CO)ₙ, in the gas", "Ions by the loss of CO from MH2(CO), in the gas", "Ions by the loss of CO from Ru(CO)X2, in the gas", "Ions by the loss of CO from RuHₙ(CO), in the gas", "Ions by the loss of CO from RuH2(CO)ₙ, in the gas"], "method": {"program": "PySCF 2.15.1, with density fitting. Our own code converges most of its orbitals, by direct minimisation, moves the atoms, and does some of its sums in a faster order.", "structures": "Relaxed in ωB97X-D3(BJ) and def2-TZVP (def2-SVP on C and H past 12 atoms), with core potentials beyond Kr, and with diffuse s and p functions for an anion. Differences of its forces gave the harmonic vibrations. Hirshfeld's charges and spins rest on spherical, spin-restricted Hartree–Fock atoms in their ground configurations, with fractional fillings.", "search": "A neutral's shapes, conformers and spins were searched with the learned potential OrbMol-v2, and then with DFT. Each ion was relaxed in its likely spins, first in def2-SVP, from the neutral's structure, from forms that the potential proposed and, with up to 8 atoms, from stretched and bent ones. It's the lowest form that any start reached, even if its bonds changed. Other isomers weren't searched for, and may lie lower.", "energies": "Differences of single points on those structures, with all electrons and scalar relativity (X2C), in x2c-TZVPPall with diffuse s, p and d functions (on H, x2c-TZVPall with a diffuse s). Each electronic state is the lowest found in ωB97X-D3(BJ), and the other methods start from it. Open shells are unrestricted, and so is a singlet where that was found to lower it. The main method is ωB97M-V, whose VV10 term is added after convergence, and B2GP-PLYP is a double hybrid. Each species has the spin that is lowest in ωB97M-V, unless all three other functionals put another lower. PBE0, and r²SCAN more so, tend to spread a hole or an extra electron too widely, which makes such ions too stable. An anion counts only if it holds its electron, in ωB97M-V and at its own structure, since the energy of one that doesn't depends on the basis.", "CCSD(T)": "On BHandHLYP's determinant of the same state, in x2c-QZVPPall with diffuse s to f functions (on H, x2c-TZVPPall with diffuse s and p). The empty orbitals are cut to the natural ones with fillings over about 10⁻⁴, and MP2 adds the rest. The valence is correlated, with the outer core of groups 1 to 12 and the filled d shell of groups 13 and 14. It isn't extrapolated to a complete basis.", "shared_terms": "Every method's value includes the same spin–orbit shift, from two-component X2C with Boettger's screening, in a split-valence basis, with 30% exact and 70% non-collinear Slater exchange, whose spin part is scaled where a transition metal's spin would otherwise change. In tests that scaling itself lowered a state by up to 0.14 eV (2% of an ionisation energy), and which states had it isn't recorded. The shift can also miss much of a degenerate level's lowering, which matters most in small radicals of heavy metals. Adiabatic values and thresholds are for 0 K, with the same unscaled zero-point energies. Vertical ones have none. An affinity is positive where the anion lies below the neutral.", "neutrals_whose_search_was_refined_in_PBE0-D3(BJ)_in_dft": ["CO"]}, "checks_against_measurements": ["On 24 measured vertical ionisation energies of transition metals' compounds (d⁰ and d¹⁰ halides and oxides, metallocenes and two carbonyls), ωB97M-V is off by a mean of 0.22 eV (2.3%), which passes the limit of 5% that was set beforehand, as do its trends. It had no case like this one, so this counts as unchecked.", "On 23 measured adiabatic ionisation energies of transition metals' compounds (small oxides, carbonyls, Cp compounds and three monofluorides), ωB97M-V is off by a mean of 0.22 eV (2.9%), which passes the limit of 5% that was set beforehand, as do its trends. It had no case like this one, so this counts as unchecked.", "On 36 measured adiabatic electron affinities of transition metals' compounds (mostly oxides and carbonyls, with only two halides), ωB97M-V is off by a mean of 0.20 eV (9.8%), which passes the limit of 12% that was set beforehand, as do its trends. It had no case like this one, so this counts as unchecked.", "On 14 measured vertical detachment energies (two thirds of them of metal halides' closed-shell anions), ωB97M-V is off by a mean of 0.13 eV (2.7%), but that is too few to judge. It gave no value for 1 more. Its mean signed error is -2.0%, and its largest is 0.22 eV. Its differences between related molecules are 17% off, and 5 of the 5 that are clearly not zero have the right sign. The other methods' mean errors are PBE0-D3(BJ) 11.1% on 14, r²SCAN-D4 15.0% on 14, B2GP-PLYP-D3(BJ) 5.4% on 14, CCSD(T) 1.2% on 14.", "On 16 measured thresholds of dissociative ionisation (of halomethanes, three hydrides and three carbonyls), ωB97M-V is off by a mean of 0.25 eV (2.1%), which passes the limit of 3% that was set beforehand, as do its trends. It had no case like this one, so this counts as unchecked.", "Vertical affinities and the other thresholds have no check of their own."], "check_of_the_search": "120 of these molecules, of up to 25 atoms, were drawn at random and calculated again from other starts, with twice the search. Of 63 main-group ones, 59 kept their ionisation energies and adiabatic affinity within 0.05 eV (about 0.5% of an ionisation energy), and in 1 a value changed by over 0.2 eV or only one search found the ion. Of 57 with a transition metal, 54 kept their ionisation energies and adiabatic affinity within 0.05 eV (about 0.5% of an ionisation energy), and in none a value changed by over 0.2 eV or only one search found the ion.", "check_in_a_second_code": "Psi4 1.11 repeated ωB97M-V's single points for 56 small molecules drawn at random, from its own first guess and with no search for the electronic state. Of 99 adiabatic ionisation energies and affinities, 88 agree within 0.02 eV (about 0.2% of an ionisation energy, or 1% of an affinity), and 9 differ by over 0.1 eV. In 8 of those Psi4's total energies are the higher, as they would be if it stopped in a higher state. The median difference is 0.3 meV. ", "doubts": ["Some of these results are doubtful; see the notes after them."], "ionisation": {"vertical_ionisation_energy": {"eV": {"ωB97M-V": 8.52, "PBE0-D3(BJ)": 8.57, "r²SCAN-D4": 8.61, "B2GP-PLYP-D3(BJ)": 8.71, "CCSD(T)": 8.66}, "agreement": "They agree on its sign, and span 0.19 eV (2% of ωB97M-V's).", "of_which_eV": {"spin–orbit": 0.0}}, "adiabatic_ionisation_energy": {"the_ion_is": "rearranged", "eV": {"ωB97M-V": 7.95, "PBE0-D3(BJ)": 8.11, "r²SCAN-D4": 8.33, "B2GP-PLYP-D3(BJ)": 8.32, "CCSD(T)": 8.29}, "agreement": "They agree on its sign, and span 0.38 eV (5% of ωB97M-V's).", "of_which_eV": {"zero-point": 0.01, "spin–orbit": -0.01}}, "the_ion's_relaxation_from_the_neutral's_structure_in_ωB97M-V_eV": -0.58, "the_orbital_that_is_emptied_in_ωB97M-V": {"percent_on": {"Ru 4d": 100}, "rms_radius_Å": 1.0, "without_that_electron_it_is_a": "doublet"}, "notes": ["RuH2(CO)⁺ has 1 new H–H contact at a bonding distance (0.91 Å).", "A spectrum is unlikely to show the adiabatic value, since that form is so unlike the neutral, and a barrier may lie between them.", "In the search's def2-SVP, the lowest form with the neutral's bonds is a doublet 0.4 eV higher, which may not be a minimum."]}, "attachment": {"vertical_electron_affinity": {"eV": {"ωB97M-V": 0.39, "PBE0-D3(BJ)": 0.55, "r²SCAN-D4": 0.61, "B2GP-PLYP-D3(BJ)": 0.53, "CCSD(T)": 0.58}, "agreement": "They agree on its sign, and span 0.22 eV (56% of ωB97M-V's).", "of_which_eV": {"spin–orbit": 0.02}}, "adiabatic_electron_affinity": {"eV": {"ωB97M-V": 1.01, "PBE0-D3(BJ)": 1.02, "r²SCAN-D4": 1.03, "B2GP-PLYP-D3(BJ)": 1.06, "CCSD(T)": 1.06}, "agreement": "They agree on its sign, and span 0.05 eV (5% of ωB97M-V's).", "of_which_eV": {"zero-point": 0.12, "spin–orbit": 0.02}}, "anion's_vertical_detachment_energy": {"eV": {"ωB97M-V": 2.36, "PBE0-D3(BJ)": 2.33, "r²SCAN-D4": 2.4, "B2GP-PLYP-D3(BJ)": 2.56, "CCSD(T)": 2.47}, "agreement": "They agree on its sign, and span 0.23 eV (10% of ωB97M-V's).", "of_which_eV": {"spin–orbit": 0.0}}, "the_ion's_relaxation_from_the_neutral's_structure_in_ωB97M-V_eV": -0.49, "the_extra_electron's_orbital_in_the_relaxed_anion_in_ωB97M-V": {"percent_on": {"Ru 4d": 99}, "rms_radius_Å": 1.1, "without_that_electron_it_is_a": "triplet"}}, "breaking": {"a_threshold_is": "The least energy that an electron has to bring, for two parts at rest in their lowest forms. An ion can appear later than that, since no barrier or rate of breaking is calculated, and attachment happens only at the molecule's resonances, which aren't calculated either. A negative threshold means that the step gives out energy. To break a bond into neutrals or an ion pair, an electron usually has to excite the molecule first, which can take several eV more than the energy given. Only the breaks that are listed were calculated, and another, such as one within a ligand or the loss of H2 or HX, may need less.", "breaks": [{"parts": [{"species": "RuH(CO)", "name": "carbonylhydridoruthenium", "spins": {"RuH(CO)": "doublet", "RuH(CO)⁺": "triplet", "RuH(CO)⁻": "triplet"}, "in_ωB97M-V_eV": {"adiabatic ionisation energy": 7.88, "adiabatic electron affinity": 1.01}}, {"species": "H", "name": "hydrogen atom", "spins": {"H": "doublet", "H⁺": "singlet", "H⁻": "singlet"}, "in_ωB97M-V_eV": {"adiabatic ionisation energy": 13.45, "adiabatic electron affinity": 0.76}}], "thresholds": [{"bond dissociation energy at 0 K": "RuH2(CO) → RuH(CO) + H", "eV": {"ωB97M-V": 2.85, "PBE0-D3(BJ)": 2.78, "r²SCAN-D4": 2.92, "B2GP-PLYP-D3(BJ)": 2.88, "CCSD(T)": 2.97}, "agreement": "They agree on its sign, and span 0.19 eV (7% of ωB97M-V's).", "of_which_eV": {"zero-point": -0.24, "spin–orbit": -0.01}}, {"dissociative ionisation": "e⁻ + RuH2(CO) → RuH(CO)⁺ + H + 2 e⁻", "eV": {"ωB97M-V": 10.73, "PBE0-D3(BJ)": 10.8, "r²SCAN-D4": 11.08, "B2GP-PLYP-D3(BJ)": 11.03, "CCSD(T)": 11.02}, "agreement": "They agree on its sign, and span 0.35 eV (3% of ωB97M-V's).", "of_which_eV": {"zero-point": -0.24, "spin–orbit": -0.01}, "dissociation_energy_of_RuH2(CO)⁺_into_these_in_ωB97M-V_eV": 2.79}, {"dissociative ionisation": "e⁻ + RuH2(CO) → RuH(CO) + H⁺ + 2 e⁻", "eV": {"ωB97M-V": 16.3, "PBE0-D3(BJ)": 16.42, "r²SCAN-D4": 16.53, "B2GP-PLYP-D3(BJ)": 16.45, "CCSD(T)": 16.57}, "agreement": "They agree on its sign, and span 0.27 eV (2% of ωB97M-V's).", "of_which_eV": {"zero-point": -0.24, "spin–orbit": -0.01}, "dissociation_energy_of_RuH2(CO)⁺_into_these_in_ωB97M-V_eV": 8.36}, {"dissociative attachment": "e⁻ + RuH2(CO) → RuH(CO)⁻ + H", "eV": {"ωB97M-V": 1.84, "PBE0-D3(BJ)": 1.91, "r²SCAN-D4": 2.24, "B2GP-PLYP-D3(BJ)": 1.84, "CCSD(T)": 1.85}, "agreement": "They agree on its sign, and span 0.40 eV (22% of ωB97M-V's).", "of_which_eV": {"zero-point": -0.28, "spin–orbit": -0.02}, "dissociation_energy_of_RuH2(CO)⁻_into_these_in_ωB97M-V_eV": 2.85}, {"dissociative attachment": "e⁻ + RuH2(CO) → RuH(CO) + H⁻", "eV": {"ωB97M-V": 2.09, "PBE0-D3(BJ)": 2.2, "r²SCAN-D4": 2.25, "B2GP-PLYP-D3(BJ)": 2.37, "CCSD(T)": 2.25}, "agreement": "They agree on its sign, and span 0.28 eV (13% of ωB97M-V's).", "of_which_eV": {"zero-point": -0.24, "spin–orbit": -0.01}, "dissociation_energy_of_RuH2(CO)⁻_into_these_in_ωB97M-V_eV": 3.1}, {"ion pair": "e⁻ + RuH2(CO) → RuH(CO)⁺ + H⁻ + e⁻", "eV": {"ωB97M-V": 9.97, "PBE0-D3(BJ)": 10.22, "r²SCAN-D4": 10.41, "B2GP-PLYP-D3(BJ)": 10.52, "CCSD(T)": 10.3}, "agreement": "They agree on its sign, and span 0.55 eV (6% of ωB97M-V's).", "of_which_eV": {"zero-point": -0.24, "spin–orbit": -0.01}}]}, {"parts": [{"species": "RuH2", "name": "ruthenium dihydride", "spins": {"RuH2": "triplet", "RuH2⁺": "quartet", "RuH2⁻": "quartet"}, "in_ωB97M-V_eV": {"adiabatic ionisation energy, to RuH2⁺ (rearranged)": 7.32, "adiabatic electron affinity": 1.06}, "notes": ["RuH2⁺ has 1 new H–H contact at a bonding distance (0.82 Å).", "In the search's def2-SVP, the lowest form with the neutral's bonds is a doublet 1.5 eV higher, which may not be a minimum."]}, {"species": "CO", "name": "carbon monoxide", "spins": {"CO": "singlet", "CO⁺": "doublet"}, "in_ωB97M-V_eV": {"adiabatic ionisation energy": 14.21}, "notes": ["No form of CO⁻ was found that holds its electron and lies less than 1 eV above CO, in ωB97X-D3(BJ) and without zero-point energy."]}], "thresholds": [{"bond dissociation energy at 0 K": "RuH2(CO) → RuH2 + CO", "eV": {"ωB97M-V": 2.19, "PBE0-D3(BJ)": 2.54, "r²SCAN-D4": 2.83, "B2GP-PLYP-D3(BJ)": 2.73, "CCSD(T)": 2.52}, "agreement": "They agree on its sign, and span 0.64 eV (29% of ωB97M-V's).", "of_which_eV": {"zero-point": -0.19, "spin–orbit": -0.02}}, {"dissociative ionisation": "e⁻ + RuH2(CO) → RuH2⁺ (rearranged) + CO + 2 e⁻", "eV": {"ωB97M-V": 9.51, "PBE0-D3(BJ)": 9.99, "r²SCAN-D4": 10.52, "B2GP-PLYP-D3(BJ)": 10.07, "CCSD(T)": 9.94}, "agreement": "They agree on its sign, and span 1.01 eV (11% of ωB97M-V's).", "of_which_eV": {"zero-point": -0.15, "spin–orbit": -0.03}, "dissociation_energy_of_RuH2(CO)⁺_into_these_in_ωB97M-V_eV": 1.57}, {"dissociative ionisation": "e⁻ + RuH2(CO) → RuH2 + CO⁺ + 2 e⁻", "eV": {"ωB97M-V": 16.41, "PBE0-D3(BJ)": 16.52, "r²SCAN-D4": 16.66, "B2GP-PLYP-D3(BJ)": 16.75, "CCSD(T)": 16.51}, "agreement": "They agree on its sign, and span 0.34 eV (2% of ωB97M-V's).", "of_which_eV": {"zero-point": -0.19, "spin–orbit": -0.02}, "dissociation_energy_of_RuH2(CO)⁺_into_these_in_ωB97M-V_eV": 8.46}, {"dissociative attachment": "e⁻ + RuH2(CO) → RuH2⁻ + CO", "eV": {"ωB97M-V": 1.14, "PBE0-D3(BJ)": 1.67, "r²SCAN-D4": 1.98, "B2GP-PLYP-D3(BJ)": 1.74, "CCSD(T)": 1.45}, "agreement": "They agree on its sign, and span 0.84 eV (74% of ωB97M-V's).", "of_which_eV": {"zero-point": -0.3, "spin–orbit": -0.05}, "dissociation_energy_of_RuH2(CO)⁻_into_these_in_ωB97M-V_eV": 2.15}, {"ion pair": "e⁻ + RuH2(CO) → RuH2⁻ + CO⁺ + e⁻", "eV": {"ωB97M-V": 15.35, "PBE0-D3(BJ)": 15.64, "r²SCAN-D4": 15.81, "B2GP-PLYP-D3(BJ)": 15.77, "CCSD(T)": 15.45}, "agreement": "They agree on its sign, and span 0.46 eV (3% of ωB97M-V's).", "of_which_eV": {"zero-point": -0.3, "spin–orbit": -0.05}}]}], "notes": ["In ωB97M-V the lowest dissociative ionisation here is e⁻ + RuH2(CO) → RuH2⁺ (rearranged) + CO + 2 e⁻, at 9.51 eV. It's the lowest in the other methods too.", "Of the thresholds given, the lowest whose ion keeps its own bonds is e⁻ + RuH2(CO) → RuH(CO)⁺ + H + 2 e⁻, at 10.73 eV.", "In ωB97M-V the lowest dissociative attachment here is e⁻ + RuH2(CO) → RuH2⁻ + CO, at 1.14 eV. It's the lowest in the other methods too."]}, "structures": [{"species": "RuH2(CO)", "spin": "singlet", "spins_relaxed": ["singlet", "triplet", "quintet"], "starts_relaxed": {"by the learned potential": 46, "by DFT": 15}, "in_ωB97X-D3(BJ)": {"parts": [{"part": "Ru", "count": 1, "Hirshfeld_charge_e": 0.32}, {"part": "H", "count": 2, "distances_Å": {"Ru–H": 1.547}, "Hirshfeld_charge_e": -0.09}, {"part": "CO", "count": 1, "distances_Å": {"Ru–C": 1.774}, "Hirshfeld_charge_e": -0.14}], "angles_degrees": {"C–Ru–H": [85], "H–Ru–H": [89]}, "zero_point_energy_eV": 0.635, "harmonic_wavenumbers_cm⁻¹": "397 399 588 680 826 840 2072 2193 2248", "atoms_Å": "Ru 0.000 0.000 0.000; H 0.080 1.321 -0.801; H -0.106 0.831 1.300; C 1.752 0.195 0.200; O 2.881 0.373 0.342"}}, {"species": "RuH2(CO)⁺", "spin": "doublet", "⟨S²⟩_in_ωB97M-V": 0.75, "spins_relaxed": ["doublet", "quartet"], "electronic_energies_of_other_low_spins_over_this_one_eV": {"quartet": {"ωB97M-V": 0.07, "PBE0-D3(BJ)": 0.04, "r²SCAN-D4": 0.17, "B2GP-PLYP-D3(BJ)": -0.01}}, "starts_relaxed": {"by the learned potential": 26, "by DFT": 14}, "in_ωB97X-D3(BJ)": {"parts": [{"part": "Ru", "count": 1, "Hirshfeld_charge_e": 0.73, "Hirshfeld_spin": 0.98}, {"part": "H", "count": 2, "distances_Å": {"Ru–H": 1.645}, "Hirshfeld_charge_e": 0.07, "Hirshfeld_spin": 0.01}, {"part": "CO", "count": 1, "distances_Å": {"Ru–C": 1.859}, "Hirshfeld_charge_e": 0.13, "Hirshfeld_spin": 0.0}], "angles_degrees": {"C–Ru–H": [87], "H–Ru–H": [32]}, "zero_point_energy_eV": 0.641, "harmonic_wavenumbers_cm⁻¹": "337 387 479 546 731 1044 2015 2236 2570", "atoms_Å": "Ru 0.000 0.000 0.000; H -0.701 0.968 1.130; H -0.765 0.116 1.451; C 1.599 0.225 0.921; O 2.559 0.368 1.493"}}, {"species": "RuH2(CO)⁻", "spin": "doublet", "⟨S²⟩_in_ωB97M-V": 0.76, "spins_relaxed": ["doublet", "quartet"], "starts_relaxed": {"by the learned potential": 22, "by DFT": 9}, "in_ωB97X-D3(BJ)": {"parts": [{"part": "Ru", "count": 1, "Hirshfeld_charge_e": -0.1, "Hirshfeld_spin": 1.03}, {"part": "H", "count": 1, "distances_Å": {"Ru–H": 1.82}, "Hirshfeld_charge_e": -0.33, "Hirshfeld_spin": 0.0}, {"part": "H", "count": 1, "distances_Å": {"Ru–H": 1.577}, "Hirshfeld_charge_e": -0.15, "Hirshfeld_spin": -0.01}, {"part": "CO", "count": 1, "distances_Å": {"Ru–C": 1.813}, "Hirshfeld_charge_e": -0.43, "Hirshfeld_spin": -0.02}], "angles_degrees": {"C–Ru–H": [82, 174], "H–Ru–H": [104]}, "zero_point_energy_eV": 0.51, "harmonic_wavenumbers_cm⁻¹": "213 243 403 576 608 815 1402 1913 2060", "atoms_Å": "Ru 0.000 0.000 0.000; H -1.452 0.757 -0.795; H -0.607 -1.097 0.956; C 1.560 -0.624 0.680; O 2.565 -1.038 1.128"}}], "notes_on_the_results": {"doubts": ["ωB97M-V is 0.42 eV from CCSD(T) for e⁻ + RuH2(CO) → RuH2⁺ (rearranged) + CO + 2 e⁻, so the main value is unsure.", "CCSD(T) is unsure, since its triples move it by 0.78 eV for e⁻ + RuH2(CO) → RuH2⁺ (rearranged) + CO + 2 e⁻.", "The quartet of RuH2(CO)⁺ lies too close to its doublet to be sure of its spin.", "The methods disagree on the spin of RuH(CO)⁻: the singlet is lower in r²SCAN-D4, by up to 0.35 eV. The relaxed RuH(CO)⁻ is taken as the triplet in every method.", "In the reference determinant of B2GP-PLYP-D3(BJ), RuH(CO)⁻ is a mixture of spins (⟨S²⟩ is 2.17, against 2.00 for a pure triplet), which makes B2GP-PLYP-D3(BJ) less sure."]}, "run_times": ["search over shapes, conformers and spins, with the learned potential OrbMol-v2, 3 runs (3 to 5 atoms): 15 to 27 s each on 4 vCPUs (AMD EPYC).", "ωB97X-D3(BJ) relaxations of a neutral species, with its vibrations, and its single points in four functionals and with spin–orbit coupling, and its ions at that structure, its Hartree–Fock orbitals and its dipole in small fields, in PySCF, 5 runs (1 to 5 atoms): 6 to 470 s each on 4 vCPUs (AMD EPYC, Intel Xeon).", "CCSD(T) in a quadruple-zeta basis, in PySCF, 12 runs (4 to 5 atoms): 82 to 385 s each on 8 vCPUs (AMD EPYC, Intel Xeon).", "search over the ions' shapes, conformers and spins, with the learned potential OrbMol-v2, 3 runs (3 to 5 atoms): 24 to 31 s each on 4 vCPUs (AMD EPYC, Intel Xeon).", "ωB97X-D3(BJ) relaxations of a cation, with its vibrations, and its single points in four functionals and with spin–orbit coupling, in PySCF, 5 runs (1 to 5 atoms): 4 to 448 s each on 4 vCPUs (AMD EPYC, Intel Xeon).", "ωB97X-D3(BJ) relaxations of an anion, with its vibrations, and its single points in four functionals and with spin–orbit coupling, in PySCF, 4 runs (1 to 5 atoms): 4 to 573 s each on 4 vCPUs (AMD EPYC, Intel Xeon).", "CCSD(T) in a quadruple-zeta basis, in PySCF, 8 runs (1 to 3 atoms): 4 to 67 s each on 4 vCPUs (AMD EPYC).", "ωB97X-D3(BJ) relaxations of an anion, in PySCF (2 atoms): 14 s on 4 vCPUs (AMD EPYC).", "a repeat of a neutral's Hartree–Fock orbitals, in PySCF (5 atoms): 6 s on 16 vCPUs (AMD EPYC)."]}